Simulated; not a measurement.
{"material": "amorphous SiO₂/largely crystalline HfO₂ with an oxide layer of Al", "family": "dipole layers between amorphous silica and largely crystalline hafnia", "design": {"dopant": "Al", "codopant": null, "share": 50}, "added_cations_1e14_per_cm2": {"Al": 7.26}, "method": "Learned potentials made this structure. NEP89 quenched the two films, and PET-MAD relaxed them, and then, with every mass set to 25 u, melted the middle of the stack at 5000 K, held it at 3200 K for 4.5 ps, cooled it to 1400 K in 9 ps and then to 100 K, and relaxed it. r²SCAN at 500 eV (PAW, Γ point, dipole correction) then relaxed it for up to 12 steps, towards 0.12 eV/Å. Atoms tagged 0 stayed where the potentials put them, and those tagged 2 moved as one body. The undoped stacks' and crystalline oxides' values were calculated beforehand in the DFT code, with the same PAW files. A threshold shift is the vacuum step of a blank, which is the same stack with a layer of HfO₂, less this stack's.", "check_against_measurements": "This method missed its check: for six elements, differences between mean shifts were 0.32 V off, where 0.25 was allowed and predicting no change gives 0.44. That supports a large change's direction, and not its size. The other quantities are unchecked. Measured with Al alone, in other stacks: +40 mV for each 10¹⁴/cm² (Suarez-Segovia et al., IEEE Electron Device Letters), and +0.12 V for 0.56 nm of its oxide (Zheng et al., IEEE Transactions on Electron Devices, 2022).", "limits": "There is no silicon channel, gate metal or fixed charge, and the layer was put at the interface by hand. The potentials have no explicit long-range electrostatics. PET-MAD's energies favour large dipoles more than r²SCAN's do, so it probably exaggerates differences between layers. The slab's free faces can set its gap. The melt's height is fixed by an assumed volume for each oxide, which the added thickness mostly repeats.", "note": "This is one small glass. Its step scatters from glass to glass by 0.6 to 1.2 V, depending on the layer, so only the mean of many is a prediction. A state's shares are as the DFT code divides it among the atoms, and another division would give other shares.", "zero_of_the_shifts": "The blank only adds HfO₂ to HfO₂, which should shift nothing, yet its vacuum step lies 0.26 ± 0.05 V from that of the stack with no layer, for an unknown cause. So the zero of these shifts is unsure by about that much, and those from the blank were mostly more negative than the measured ones.", "threshold_shift_of_all_cells_V": {"mean": 0.183, "standard_error": 0.08, "cells": 128, "mean_from_the_stack_with_no_layer": 0.448}, "r2SCAN": {"vacuum_step_hafnia_less_silica_eV": -0.108, "slab_gap_eV": 3.552, "highest_filled_state_shares": {"Si": 0.0, "O": 0.95, "Hf": 0.05, "Al": 0.0}, "lowest_empty_state_shares": {"Si": 0.45, "O": 0.55, "Hf": 0.0, "Al": 0.0}, "threshold_shift_V": -1.4, "largest_force_left_eV_per_angstrom": 0.538, "dopants": {"Al": {"effective_coordination_number": 4.08, "oxygen_bond_angstrom": 1.774, "share_of_its_oxygens_on_Si": 0.36, "share_of_its_oxygens_on_Hf": 0.5}}, "Si_O_Si_bridges": 43, "oxygens_on_one_Si": 9, "O_O_bonds": 0}, "structure_from_the_learned_potentials": {"cell_angstrom": [10.5, 10.5, 29.0], "elements": "Si O O O O O O Si O Si O O Si O Si Si O O O O O O O Si O Si Si Si O Si O O Si O Si O O O Si Si O O O O O O Si Si O O O O O O Si Si O O O O O Si Si O O O O Si O Si O Si O Hf Hf O Hf Hf Hf O O Hf Hf O O Hf Hf O Hf O O O O O O O Hf O Hf Hf O O O Hf O O O O O O Hf O O Hf O O O Hf O O O Hf O O O Hf O Hf O O O O O O O Hf Hf O Hf Hf O O O O O O O Al Al O Al Al Al Al O O O O Al O O O O Al", "tags": "00010101010100010110011010101001110000010110100111100011001011001011111012222121222122121121212221111221221122111111122222211221112121211221211111111111111111111111", "positions_angstrom": [[4.192, 7.309, 6.49], [10.113, 2.678, 7.166], [5.676, 0.878, 5.368], [4.381, 4.847, 12.393], [7.445, 2.252, 6.873], [4.51, 7.779, 13.049], [2.158, 2.069, 6.644], [5.69, 8.22, 12.077], [2.629, 6.923, 6.262], [1.103, 2.443, 12.809], [1.363, 6.406, 8.59], [2.339, 3.176, 13.522], [7.486, 5.762, 8.824], [6.693, 7.176, 8.711], [5.198, 10.013, 6.187], [8.658, 0.252, 10.006], [8.448, 8.192, 6.623], [7.722, 5.302, 10.336], [9.193, 7.408, 10.911], [10.499, 6.681, 6.223], [5.989, 3.708, 5.5], [3.696, 3.365, 10.316], [1.165, 8.082, 10.632], [3.377, 1.341, 7.44], [0.838, 9.603, 20.021], [1.363, 6.176, 6.963], [9.838, 0.638, 14.566], [5.959, 2.256, 6.25], [6.826, 7.06, 12.049], [1.162, 3.162, 7.326], [6.44, 9.789, 7.208], [8.836, 5.504, 12.721], [1.629, 6.704, 10.089], [9.92, 10.045, 10.824], [8.837, 1.728, 7.47], [5.156, 6.067, 6.13], [8.263, 9.516, 9.026], [6.666, 4.734, 7.87], [5.213, 7.354, 9.328], [9.211, 4.203, 13.641], [4.788, 8.552, 5.584], [7.789, 3.407, 13.867], [4.699, 5.887, 9.918], [4.737, 2.256, 7.35], [7.596, 0.692, 11.101], [1.644, 3.34, 8.882], [6.424, 5.077, 6.276], [7.212, 0.422, 12.639], [8.526, 0.376, 13.574], [5.152, 3.515, 14.67], [10.262, 3.371, 12.699], [8.926, 6.031, 8.141], [8.643, 1.626, 9.078], [3.774, 10.405, 6.856], [6.426, 2.611, 14.268], [8.15, 6.31, 11.552], [4.245, 7.67, 8.087], [7.83, 5.786, 5.775], [5.141, 8.417, 10.531], [1.404, 4.589, 6.639], [0.012, 8.369, 12.945], [10.242, 8.559, 11.409], [8.938, 6.659, 6.63], [8.978, 0.225, 6.858], [0.595, 1.133, 13.622], [2.813, 1.052, 8.937], [2.346, 5.619, 10.94], [2.44, 2.372, 9.928], [1.598, 2.013, 11.257], [3.885, 4.87, 10.901], [6.41, 9.532, 12.62], [8.029, 9.513, 7.416], [5.441, 4.849, 17.807], [9.579, 1.535, 23.206], [4.331, 9.368, 22.105], [0.832, 7.929, 23.629], [6.08, 1.533, 23.206], [0.924, 3.127, 18.374], [9.579, 6.784, 23.204], [4.191, 9.613, 19.916], [2.581, 8.251, 21.812], [7.829, 9.371, 22.108], [2.58, 6.781, 23.202], [6.15, 1.578, 13.048], [0.827, 5.488, 23.571], [0.83, 4.117, 22.103], [9.557, 5.662, 19.438], [7.825, 5.491, 23.578], [2.639, 0.511, 19.469], [9.761, 9.6, 18.096], [7.831, 2.683, 23.632], [7.887, 9.924, 19.964], [6.08, 3.003, 21.816], [0.941, 1.622, 19.804], [7.831, 7.932, 23.632], [4.329, 7.929, 23.63], [7.828, 4.121, 22.106], [2.623, 1.969, 17.944], [7.998, 8.473, 18.263], [5.946, 0.276, 19.252], [10.263, 9.753, 15.263], [2.58, 3.001, 21.811], [4.328, 2.68, 23.63], [4.132, 8.508, 17.975], [7.825, 0.242, 23.58], [9.568, 0.282, 21.621], [6.248, 2.194, 18.315], [4.824, 10.439, 17.377], [0.832, 2.679, 23.63], [2.576, 0.277, 21.62], [2.638, 5.769, 19.503], [7.815, 4.535, 19.878], [4.36, 4.373, 20.019], [4.368, 3.092, 18.434], [4.343, 1.605, 19.806], [3.324, 5.637, 14.834], [6.573, 9.053, 15.437], [0.83, 9.367, 22.104], [9.579, 8.256, 21.817], [6.075, 0.28, 21.62], [0.827, 0.238, 23.573], [4.33, 4.118, 22.103], [2.577, 5.527, 21.619], [9.453, 2.162, 18.478], [4.35, 6.894, 19.395], [6.08, 6.781, 23.205], [6.074, 5.53, 21.618], [6.184, 5.837, 19.519], [6.06, 8.68, 18.604], [10.258, 4.729, 17.653], [4.33, 0.238, 23.576], [6.116, 6.212, 14.953], [6.081, 8.254, 21.817], [7.456, 0.112, 17.577], [9.568, 5.531, 21.619], [8.017, 2.254, 17.052], [9.734, 0.469, 19.562], [9.58, 3.005, 21.817], [2.58, 1.532, 23.203], [0.804, 8.312, 18.409], [4.33, 5.487, 23.575], [0.826, 6.862, 19.802], [7.118, 6.819, 17.152], [0.778, 4.32, 19.985], [7.695, 4.088, 16.51], [2.378, 7.01, 17.792], [9.659, 7.091, 17.79], [6.222, 10.49, 16.29], [3.715, 4.158, 13.865], [7.916, 7.041, 19.716], [6.456, 5.253, 16.458], [2.508, 6.661, 16.053], [7.241, 7.502, 15.469], [10.309, 8.16, 14.647], [9.43, 1.707, 15.703], [6.607, 1.576, 15.556], [8.916, 7.205, 15.192], [9.933, 4.711, 14.958], [4.567, 6.943, 14.541], [0.856, 7.043, 15.634], [2.372, 9.568, 17.997], [2.61, 4.397, 18.057], [3.917, 7.795, 15.975], [9.906, 5.91, 16.241]]}, "structure_after_r2SCAN": {"cell_angstrom": [10.5, 10.5, 29.0], "elements": "Si O O O O O O Si O Si O O Si O Si Si O O O O O O O Si O Si Si Si O Si O O Si O Si O O O Si Si O O O O O O Si Si O O O O O O Si Si O O O O O Si Si O O O O Si O Si O Si O Hf Hf O Hf Hf Hf O O Hf Hf O O Hf Hf O Hf O O O O O O O Hf O Hf Hf O O O Hf O O O O O O Hf O O Hf O O O Hf O O O Hf O O O Hf O Hf O O O O O O O Hf Hf O Hf Hf O O O O O O O Al Al O Al Al Al Al O O O O Al O O O O Al", "tags": "00010101010100010110011010101001110000010110100111100011001011001011111012222121222122121121212221111221221122111111122222211221112121211221211111111111111111111111", "positions_angstrom": [[4.192, 7.309, 6.49], [10.113, 2.678, 7.166], [5.676, 0.878, 5.368], [4.362, 4.9, 12.36], [7.445, 2.252, 6.873], [4.539, 7.761, 13.071], [2.158, 2.069, 6.644], [5.698, 8.272, 12.112], [2.629, 6.923, 6.262], [1.112, 2.486, 12.777], [1.363, 6.406, 8.59], [2.332, 3.231, 13.499], [7.486, 5.762, 8.824], [6.693, 7.176, 8.711], [5.198, 10.013, 6.187], [8.673, 0.249, 9.992], [8.448, 8.192, 6.623], [7.736, 5.396, 10.361], [9.318, 7.485, 10.872], [10.499, 6.681, 6.223], [5.989, 3.708, 5.5], [3.707, 3.382, 10.284], [1.268, 8.179, 10.549], [3.377, 1.341, 7.44], [0.817, 10.241, 19.95], [1.363, 6.176, 6.963], [9.833, 0.678, 14.503], [5.959, 2.256, 6.25], [6.975, 7.262, 12.069], [1.162, 3.162, 7.326], [6.44, 9.789, 7.208], [8.964, 5.622, 12.67], [1.636, 6.746, 10.076], [9.989, 10.122, 10.763], [8.837, 1.728, 7.47], [5.156, 6.067, 6.13], [8.263, 9.516, 9.026], [6.666, 4.734, 7.87], [5.213, 7.354, 9.328], [9.266, 4.289, 13.567], [4.788, 8.552, 5.584], [7.812, 3.55, 13.719], [4.708, 5.883, 9.883], [4.737, 2.256, 7.35], [7.549, 0.556, 11.057], [1.644, 3.34, 8.882], [6.424, 5.077, 6.276], [7.18, 0.464, 12.614], [8.522, 0.367, 13.508], [5.152, 3.606, 14.545], [10.285, 3.422, 12.625], [8.926, 6.031, 8.141], [8.643, 1.626, 9.078], [3.774, 10.405, 6.856], [6.443, 2.772, 14.116], [8.239, 6.432, 11.53], [4.245, 7.67, 8.087], [7.83, 5.786, 5.775], [5.158, 8.405, 10.55], [1.404, 4.589, 6.639], [0.199, 8.486, 12.881], [10.367, 8.651, 11.357], [8.938, 6.659, 6.63], [8.978, 0.225, 6.858], [0.584, 1.168, 13.557], [2.813, 1.052, 8.937], [2.344, 5.647, 10.912], [2.455, 2.382, 9.922], [1.618, 2.03, 11.246], [3.876, 4.889, 10.874], [6.246, 9.646, 12.749], [8.029, 9.513, 7.416], [5.474, 5.406, 17.867], [9.55, 2.169, 23.114], [4.302, 10.002, 22.013], [0.804, 8.563, 23.538], [6.051, 2.167, 23.115], [0.877, 3.691, 18.264], [9.55, 7.418, 23.113], [4.224, 10.156, 19.807], [2.552, 8.886, 21.721], [7.8, 10.005, 22.016], [2.552, 7.415, 23.11], [6.206, 1.727, 12.894], [0.798, 6.122, 23.48], [0.801, 4.752, 22.012], [9.533, 6.311, 19.334], [7.796, 6.125, 23.486], [2.626, 1.102, 19.389], [9.754, 10.226, 18.018], [7.802, 3.317, 23.54], [7.827, 10.526, 19.87], [6.052, 3.638, 21.725], [0.914, 2.222, 19.691], [7.802, 8.566, 23.541], [4.3, 8.563, 23.539], [7.8, 4.755, 22.014], [2.64, 2.632, 17.904], [8.043, 9.014, 18.0], [5.924, 0.788, 19.179], [10.322, 9.819, 15.23], [2.551, 3.635, 21.719], [4.299, 3.314, 23.539], [4.067, 8.931, 17.927], [7.796, 0.876, 23.489], [9.539, 0.916, 21.529], [6.221, 2.635, 18.165], [4.866, 10.732, 17.25], [0.804, 3.314, 23.538], [2.547, 0.911, 21.528], [2.542, 6.313, 19.429], [7.787, 5.249, 19.791], [4.041, 4.833, 19.91], [4.401, 3.654, 18.372], [4.369, 2.128, 19.701], [3.388, 5.679, 14.882], [7.004, 9.268, 15.723], [0.802, 10.002, 22.012], [9.55, 8.89, 21.725], [6.046, 0.914, 21.529], [0.798, 0.872, 23.482], [4.301, 4.752, 22.012], [2.548, 6.161, 21.527], [9.461, 2.679, 18.298], [4.263, 7.403, 19.419], [6.051, 7.415, 23.114], [6.045, 6.164, 21.527], [6.266, 6.693, 19.418], [6.07, 8.828, 18.494], [10.14, 5.236, 17.594], [4.302, 0.872, 23.484], [6.198, 6.454, 14.99], [6.052, 8.888, 21.725], [7.399, 0.538, 17.545], [9.539, 6.165, 21.528], [8.023, 2.518, 16.886], [9.705, 1.05, 19.495], [9.551, 3.639, 21.725], [2.551, 2.166, 23.112], [0.784, 8.921, 18.373], [4.301, 6.121, 23.483], [0.772, 7.477, 19.79], [7.405, 7.02, 17.138], [0.833, 4.917, 19.847], [7.62, 4.294, 16.311], [2.308, 7.654, 17.814], [9.756, 7.724, 17.664], [6.26, 10.753, 16.211], [3.689, 4.246, 13.842], [8.059, 7.762, 19.637], [6.551, 5.574, 16.536], [2.583, 6.546, 16.312], [7.432, 7.651, 15.422], [10.52, 8.241, 14.584], [9.394, 1.794, 15.574], [6.647, 1.741, 15.386], [9.063, 7.296, 15.002], [9.979, 4.731, 14.92], [4.561, 7.002, 14.61], [1.013, 7.045, 15.527], [2.378, 10.167, 17.937], [2.52, 5.158, 17.626], [3.996, 7.814, 16.078], [10.006, 6.094, 16.043]]}, "run_times": ["melt and quench of 2 cells with the learned potential PET-MAD, 64 runs (164 atoms): 2,243 to 5,578 s each on 4 vCPUs (AMD EPYC, Intel Xeon).", "r²SCAN relaxation, 128 runs (164 atoms): 92 to 671 s each on 16 vCPUs (AMD EPYC, Intel Xeon).", "HSE06 single point, 4 runs (164 atoms): 344 to 856 s each on 16 vCPUs (AMD EPYC, Intel Xeon)."]}